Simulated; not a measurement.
{"what": "the N 1s and Ga 2p XPS lines at a defect", "defect": "interstitial H", "place": "5.4 Å into the GaN from interface 2, the N face, (000-1), of GaN under Si₃N₄", "stack": "Si₃N₄ on the polar faces of GaN", "series": ["XPS lines: interstitial H beside site 63 in a stack of Si₃N₄ on the polar faces of Al₀.₂₅Ga₀.₇₅N, and in stacks of the same bonding, by the channel's share of Al"], "model": "The clean cell has 292 atoms and is 11.5 × 11.5 Å in the plane. It repeats 12 Å of GaN and 11 Å of amorphous Si₃N₄, with no vacuum. In the plane the GaN has r²SCAN's lattice constant (a = 3.184 Å). The film is one small network of about 3.0 g/cm³, which stands in for the glass. 10% of its atoms are H, which its band edges and permittivity leave out. Interface 1 has 13 Ga–N bonds to the film. Interface 2 has seven N–Si bonds to the film, with three threefold N atoms left unbonded to it. Both faces' bonding was chosen by counting electrons, to fill every bond and to offset the crystal's polarisation. In r²SCAN the highest filled level, which lies mostly on N in the film, is 0.4 eV over the channel's valence edge. The cell has one twofold N atom, five fourfold N atoms and one fivefold Si atom. The cell is one of 48 networks that were annealed by switching bonds under a model of springs, with 21 H atoms on chosen sorts of site. The learned potential PET-MAD relaxed the lowest, and r²SCAN chose among eight for a low energy, a clean gap, a small field in the channel and a usual density. The cell was aged until 47 anneals and pushes with PET-MAD proposed nothing that r²SCAN put 0.01 eV lower. r²SCAN then relaxed its atoms and its period. A real interface has many local structures, and this is only one.", "method": "XPS binding energies by ΔSCF in VASP 6.6.1, with plane waves to 420 eV and PAW potentials, in the screened hybrid HSE06, the meta-GGA r²SCAN and the GGA PBEsol, each self-consistent. A binding energy is the total energy with one core electron taken from one atom, less the ground state's, with the atoms held. The valence electrons relax about the hole. The hole is spherical and has no spin, and the other core electrons are frozen, so there are no multiplets, spin–orbit splittings, satellites or widths. The structures were relaxed beforehand in our DFT code's HSE06. The runs have the one k-point (¼, ¼, ¼). The electron leaves the cell, and the hole's periodic images are removed by this study's own solution of Komsa and Pasquarello's model, with the layers' calculated optical permittivities. That leaves a lone hole at its nearest interface, with the thick layer on each side going on for ever, and with any layer of under 8.5 Å between them as it is. No layer has free carriers. The defect has the lowest form that a search found near its site, from starts that were built by rule or proposed by learned potentials. It's named as it was built, and its bonds show what it became. Only a few of the added and near atoms have a hole. Most near ones were picked for a bond to an added atom or for the largest change of their potential in our DFT code, so they aren't typical. Each charge has the spin that a search for lower electronic states found in our DFT code, and keeps it with the hole. Of the charges that stayed at the defect, those given are up to three that HSE06 has lowest as the Fermi level crosses the gap of GaN, with the one at its top, and the neutral one of a bare O vacancy. None under −4 was tried, and those over +4 only for some impurities and added protons. The defect's own images are removed by that model too, with static permittivities, and its cell is lined up with the clean stack at the far atoms. The PAW files are Ga_d, H, N and Si_GW. VASP's warning from BRMIX comes once, as a charged cell's run starts from neutral atoms' densities, and is harmless there. Where mixing didn't settle, a run went on by direct minimisation, and any error from FEXCP is that first try's.", "known_errors": "Against measurements, this study's HSE06 values (r²SCAN's at metals) were off on average by 0.32 eV (28.4%) in 55 shifts of atoms at interfaces or defects (with the right sign in 50 of the 51 of 0.3 eV or more), 0.33 eV (12.1%) in 16 shifts between layers (with the right sign in 16 of the 16 of 0.3 eV or more) and 0.42 eV (42% of a typical shift of 1 eV) in 38 lines counted from another element's or from a metal's Fermi level. Our marks are 25% with nine right signs in ten for each of the first two groups, and 0.5 eV for the third. By those, the first misses. Without GeO₂'s values, whose miss led us to change Ge's PAW file, the first group was 0.29 eV (26.6%) off, and the first misses. 49 more measured values have no calculated one. A measured peak's assignment to a bonding is itself often inferred, and some were measured on another shell, as Ga's and Ge's 3d. Of the shifts in the first two groups, Ga's 6 were 0.39 eV (55%) off, too small. As a test of the frozen core, HSE06's shifts between gas molecules were set against all-electron ΔSCF in PySCF: N 1s was, on average over 5 shifts, 0.07 eV (2%) off; Ga 2p was, on average over 2 shifts, 0.08 eV (5%) too large. In r²SCAN, a cell of twice the area moved six shifts in three clean stacks by up to 0.04 eV (4% of a shift of 1 eV), and a 4 × 4 mesh of k-points by up to 0.01. A shift between two layers includes this model's interface dipole. Its error can only be judged from the band offsets, which have the functional's own error too. In our DFT code's HSE06 its barrier for holes from amorphous Si₃N₄ into GaN, at its (0001) face, is 0.10 eV (23%) over the median of 4 laboratories' measurements, which span 1.6 eV. In our DFT code's HSE06 its barrier for holes from GaN into amorphous Si₃N₄, at its (000-1) face, is 0.51 eV (11% of the latter layer's calculated gap) under the median of 2 laboratories' measurements. Over this study's defects the size checks average 0.02, 0.03 and 0.07 eV at charges 0, ±1 and ±2 (about 9, 3 and 6% of the initial-state changes), though far-reaching forms have none. At ±3 and ±4, where few have one, the correction for the defect's images averages 0.4 eV (25%). No higher charge has one, so those are the least sure. ", "conventions": "A shift is positive where the binding energy is higher, and counts from a layer's mean line in the clean stack: N 1s and Ga 2p from that of the GaN. A mean line is that of the layer's regular inner atoms, with their mean initial state and the mean screening of up to three of them. A shift's initial-state part is that of the core's Kohn–Sham level in the ground state, and its final-state part is the rest, which comes from how the hole is screened. Each binding energy is calculated as a difference from the same line in a gas, and put on an absolute scale by the measured N 1s at 405.56 eV in NH₃ (as given in Huang, J. Chem. Theory Comput., 20, 7990, 2024). A shift uses no measured value. The valence edge of GaN is its bulk's, at the layer's middle in the clean stack, in each functional's own bands, and a crystal's includes spin–orbit coupling. Its distance from this cell's last filled level is our DFT code's, with r²SCAN's for PBEsol. A measurement from the Fermi level is higher by that level's height over the edge. An IAO charge is an atom's charge in our DFT code's intrinsic atomic orbitals, in HSE06, without the hole. Atoms keep their numbers in the clean stack. A depth counts from the plane that divides two layers, which an interface's own atoms can lie on either side of. Interface 1 is the Ga face, (0001), of GaN under Si₃N₄. Interface 2 is the N face, (000-1), of GaN under Si₃N₄. Added atoms follow the last. A change is an atom's binding energy with the defect, less its own in the clean stack. Places in Å count from the defect's centre, with z across the layers. A size check is what a cell of twice the area, relaxed again, would add to a line's initial-state part, going by the potential at that atom in our DFT code's HSE06. The values don't include it.", "mean_lines_of_the_clean_stack": [{"line": "Ga 2p", "layer": "GaN", "inner_atoms": 45, "of_which_a_hole_counts_in_the_mean": 1, "shift_eV": "the zero", "Ga 2p binding energy from the valence edge of GaN, less that of gaseous GaCl₃ from the vacuum, eV": {"HSE06": -11.12, "r²SCAN": -10.55, "PBEsol": -10.24}, "standard_deviation_of_their_initial_state_shifts_in_PBEsol_eV": 0.06, "slope_of_the_layer's_initial_state_shifts_along_z_in_PBEsol_eV_per_nm": -0.04, "part of the line that is screening by the other layers, in the continuum model, eV": 0.02}, {"line": "N 1s", "layer": "GaN", "inner_atoms": 45, "of_which_a_hole_counts_in_the_mean": 1, "shift_eV": "the zero", "N 1s binding energy from the valence edge of GaN, eV": {"HSE06": 395.25, "r²SCAN": 395.7, "PBEsol": 396.15}, "standard_deviation_of_their_initial_state_shifts_in_PBEsol_eV": 0.08, "slope_of_the_layer's_initial_state_shifts_along_z_in_PBEsol_eV_per_nm": -0.04, "part of the line that is screening by the other layers, in the continuum model, eV": 0.02}, {"line": "N 1s", "layer": "amorphous Si₃N₄", "inner_atoms": 38, "of_which_a_hole_counts_in_the_mean": 3, "shift_eV": {"HSE06": 0.13, "r²SCAN": 0.16, "PBEsol": 0.1}, "N 1s binding energy from the valence edge of GaN, eV": {"HSE06": 395.39, "r²SCAN": 395.87, "PBEsol": 396.26}, "standard_deviation_of_their_initial_state_shifts_in_PBEsol_eV": 0.32, "slope_of_the_layer's_initial_state_shifts_along_z_in_PBEsol_eV_per_nm": 0.22, "part of the line that is screening by the other layers, in the continuum model, eV": -0.03}], "the_same_atoms_in_the_clean_stack": [{"atom": "N75", "place": "5.9 Å into the GaN from interface 2", "bonds_angstrom": {"Ga89": 1.937, "Ga90": 1.942, "Ga82": 1.953, "Ga60": 1.96}, "iao_charge": -0.85, "N 1s shift, eV": {"HSE06": 0.06, "r²SCAN": 0.06, "PBEsol": 0.05}, "parts_of_PBEsol's_shift_eV": {"initial_state": 0.03, "final_state": 0.02}}, {"atom": "Ga60", "place": "4.0 Å into the GaN from interface 2", "bonds_angstrom": {"N37": 1.926, "N75": 1.96, "N45": 1.961, "N44": 1.965}, "iao_charge": 0.85, "Ga 2p shift, eV": {"HSE06": 0.09, "r²SCAN": 0.08, "PBEsol": 0.07}, "parts_of_PBEsol's_shift_eV": {"initial_state": 0.05, "final_state": 0.02}}, {"atom": "N45", "place": "3.3 Å into the GaN from interface 2", "bonds_angstrom": {"Ga54": 1.948, "Ga60": 1.961, "Ga59": 1.968, "Ga30": 1.98}, "iao_charge": -0.85, "N 1s shift, eV": {"HSE06": 0.17, "r²SCAN": 0.16, "PBEsol": 0.15}, "parts_of_PBEsol's_shift_eV": {"initial_state": 0.14, "final_state": 0.01}}], "with_the_defect": [{"charge": "+1", "net_spin_moment_mu_B": 0, "Fermi levels at which our DFT code's HSE06 has it lowest of the charges that stayed at the defect, in eV over the valence edge of GaN where that layer comes nearest, in a gap of 3.21 eV": [0.0, 2.73], "place": "5.2 Å into the GaN from interface 2", "new_bonds_angstrom": {"Ga60–H293": 1.93, "N75–H293": 1.01}, "broken_bonds_angstrom": {"Ga60–N75": 2.85}, "atoms_with_a_hole": [{"atom": "N75", "which": "bonded to the added H", "place": "6.2 Å into the GaN from interface 2", "bonds_angstrom": {"H293": 1.009, "Ga89": 1.949, "Ga90": 1.952, "Ga82": 1.968}, "iao_charge": -0.79, "N 1s shift, eV": {"HSE06": 1.37, "r²SCAN": 1.35, "PBEsol": 1.17}, "parts_of_PBEsol's_shift_eV": {"initial_state": 0.82, "final_state": 0.35}, "change_eV": {"HSE06": 1.31, "r²SCAN": 1.29, "PBEsol": 1.12}, "parts_of_PBEsol's_change_eV": {"initial_state": 0.79, "final_state": 0.33}, "size_check_eV": 0.01}, {"atom": "Ga60", "which": "bonded to the added H", "place": "3.3 Å into the GaN from interface 2", "bonds_angstrom": {"N37": 1.874, "N45": 1.876, "N44": 1.877, "H293": 1.928}, "iao_charge": 0.87, "Ga 2p shift, eV": {"HSE06": 1.43, "r²SCAN": 1.37, "PBEsol": 1.28}, "parts_of_PBEsol's_shift_eV": {"initial_state": 1.39, "final_state": -0.11}, "change_eV": {"HSE06": 1.35, "r²SCAN": 1.3, "PBEsol": 1.21}, "parts_of_PBEsol's_change_eV": {"initial_state": 1.34, "final_state": -0.13}, "size_check_eV": 0.01}, {"atom": "N45", "which": "2.9 Å from the defect's centre", "place": "3.2 Å into the GaN from interface 2", "bonds_angstrom": {"Ga60": 1.876, "Ga54": 1.97, "Ga59": 1.983, "Ga30": 2.031}, "iao_charge": -0.85, "N 1s shift, eV": {"HSE06": 0.87, "r²SCAN": 0.83, "PBEsol": 0.78}, "parts_of_PBEsol's_shift_eV": {"initial_state": 0.79, "final_state": -0.01}, "change_eV": {"HSE06": 0.7, "r²SCAN": 0.67, "PBEsol": 0.63}, "parts_of_PBEsol's_change_eV": {"initial_state": 0.66, "final_state": -0.03}, "size_check_eV": 0.01}], "near_atoms_angstrom": {"H293": [0.0, 0.0, 0.0], "N75": [-0.25, -0.15, 0.97], "Ga60": [-0.35, -0.2, -1.89], "Ga82": [1.57, 0.36, 1.53], "N37": [1.45, 0.3, -1.9], "Ga90": [-1.64, 1.14, 1.44], "Ga89": [-0.72, -1.98, 1.41], "N45": [-1.66, 1.15, -2.02], "N61": [1.91, 2.1, 0.74], "N44": [-0.75, -2.03, -2.01], "N66": [2.79, -0.93, 0.75], "Ga46": [1.88, 2.1, -1.24], "Ga51": [2.76, -0.96, -1.2], "N69": [-1.17, 2.87, 0.72], "N63": [0.59, -3.23, 0.72], "Ga54": [-1.18, 2.89, -1.25], "N74": [-3.35, 0.6, 0.73]}, "PBEsol's initial-state changes of the near atoms' lines, with no hole, eV": {"N75 1s": 0.79, "Ga60 2p": 1.34, "Ga82 2p": 0.41, "N37 1s": 0.76, "Ga90 2p": 0.41, "Ga89 2p": 0.42, "N45 1s": 0.66, "N61 1s": 0.37, "N44 1s": 0.65, "N66 1s": 0.37, "Ga46 2p": 0.43, "Ga51 2p": 0.42, "N69 1s": 0.36, "N63 1s": 0.36, "Ga54 2p": 0.4, "N74 1s": 0.36}}, {"charge": "−1", "net_spin_moment_mu_B": 0, "Fermi levels at which our DFT code's HSE06 has it lowest of the charges that stayed at the defect, in eV over the valence edge of GaN where that layer comes nearest, in a gap of 3.21 eV": [2.74, 3.21], "place": "4.6 Å into the GaN from interface 2", "new_bonds_angstrom": {"Ga58–H293": 1.87, "Ga59–H293": 1.86, "Ga60–H293": 1.76}, "atoms_with_a_hole": [{"atom": "N75", "which": "2.3 Å from the defect's centre", "place": "6.0 Å into the GaN from interface 2", "bonds_angstrom": {"Ga82": 1.904, "Ga89": 1.932, "Ga90": 1.937, "Ga60": 2.014}, "iao_charge": -0.85, "N 1s shift, eV": {"HSE06": -0.66, "r²SCAN": -0.64, "PBEsol": -0.6}, "parts_of_PBEsol's_shift_eV": {"initial_state": -0.57, "final_state": -0.03}, "change_eV": {"HSE06": -0.72, "r²SCAN": -0.69, "PBEsol": -0.65}, "parts_of_PBEsol's_change_eV": {"initial_state": -0.61, "final_state": -0.04}, "size_check_eV": 0.01}, {"atom": "Ga60", "which": "bonded to the added H", "place": "4.0 Å into the GaN from interface 2", "bonds_angstrom": {"H293": 1.76, "N37": 1.995, "N45": 2.003, "N44": 2.008, "N75": 2.014}, "iao_charge": 0.81, "Ga 2p shift, eV": {"HSE06": -0.69, "r²SCAN": -0.69, "PBEsol": -0.67}, "parts_of_PBEsol's_shift_eV": {"initial_state": -0.66, "final_state": -0.01}, "change_eV": {"HSE06": -0.78, "r²SCAN": -0.77, "PBEsol": -0.75}, "parts_of_PBEsol's_change_eV": {"initial_state": -0.71, "final_state": -0.04}, "size_check_eV": 0.0}, {"atom": "N45", "which": "2.4 Å from the defect's centre", "place": "3.2 Å into the GaN from interface 2", "bonds_angstrom": {"Ga54": 1.912, "Ga30": 1.934, "Ga59": 1.998, "Ga60": 2.003}, "iao_charge": -0.87, "N 1s shift, eV": {"HSE06": -0.72, "r²SCAN": -0.7, "PBEsol": -0.67}, "parts_of_PBEsol's_shift_eV": {"initial_state": -0.64, "final_state": -0.03}, "change_eV": {"HSE06": -0.89, "r²SCAN": -0.86, "PBEsol": -0.82}, "parts_of_PBEsol's_change_eV": {"initial_state": -0.78, "final_state": -0.04}, "size_check_eV": 0.01}], "near_atoms_angstrom": {"H293": [0.0, 0.0, 0.0], "Ga60": [1.58, 0.45, -0.63], "Ga59": [-1.29, 1.19, -0.61], "Ga58": [-0.45, -1.71, -0.61], "N75": [1.77, 0.5, 1.37], "N74": [-1.4, 1.28, 1.37], "N73": [-0.49, -1.85, 1.36], "N42": [-1.91, -0.57, -1.24], "N44": [1.33, -1.38, -1.41], "N45": [0.4, 1.86, -1.43], "Ga90": [0.4, 1.74, 1.97], "Ga89": [1.28, -1.27, 1.96], "Ga87": [-1.81, -0.53, 1.94], "Ga27": [-1.85, -0.55, -3.12], "Ga48": [2.61, -2.57, -0.64], "Ga54": [0.83, 3.57, -0.67], "N37": [3.41, 0.95, -1.24]}, "PBEsol's initial-state changes of the near atoms' lines, with no hole, eV": {"Ga60 2p": -0.71, "Ga59 2p": -0.64, "Ga58 2p": -0.65, "N75 1s": -0.61, "N74 1s": -0.48, "N73 1s": -0.47, "N42 1s": -0.71, "N44 1s": -0.76, "N45 1s": -0.78, "Ga90 2p": -0.35, "Ga89 2p": -0.34, "Ga87 2p": -0.33, "Ga27 2p": -0.45, "Ga48 2p": -0.42, "Ga54 2p": -0.42, "N37 1s": -0.41}}], "agreement_of_the_functionals_on_the_changes": {"margin": 0.1, "all methods": {"on_each_atom's_sign": {"agree": 6, "disagree": 0}, "on_each_pair's_order": {"agree": 12, "disagree": 0, "too_close_to_tell": 3}}, "r²SCAN against HSE06": {"on_each_atom's_sign": {"agree": 6, "disagree": 0}, "on_each_pair's_order": {"agree": 12, "disagree": 0, "too_close_to_tell": 3}, "mean_difference": -0.005, "mean_absolute_difference_as_percent_of_the_mean_size": 3.0, "mean_absolute_difference_in_changes_between_atoms_as_percent_of_their_mean_size": 3.2}, "PBEsol against HSE06": {"on_each_atom's_sign": {"agree": 6, "disagree": 0}, "on_each_pair's_order": {"agree": 12, "disagree": 0, "too_close_to_tell": 3}, "mean_difference": -0.0383, "mean_absolute_difference_as_percent_of_the_mean_size": 9.9, "mean_absolute_difference_in_changes_between_atoms_as_percent_of_their_mean_size": 10.7}}, "median minutes for one hole on 32 CPUs, with each functional starting from the last one's orbitals": {"PBEsol": 5.4, "r²SCAN": 5.3, "HSE06": 46.9}, "run_times": ["single points of the ground state in VASP, in PBEsol, then r²SCAN, then HSE06, 3 runs (292 to 293 atoms): 4,114 to 8,676 s each on 32 vCPUs (Intel Xeon).", "single points with a core hole in VASP, in PBEsol, then r²SCAN, then HSE06, 14 runs (292 to 293 atoms): 1,924 to 5,278 s each on 32 vCPUs (AMD EPYC, Intel Xeon)."]}